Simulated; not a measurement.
{"formula": "C4H4BrKN2O3", "space_group": "P2_1/c", "property": "band gap under pressure", "method": {"name": "r²SCAN+rVV10, from cells of slightly less and more volume with the shape and atoms relaxed, at 0 K", "program": "dft", "known_error": "In our tests of r²SCAN on nine mostly stiff crystals without moments, the gap's dE/d ln V was on average 1.0 eV from the measured one and its dE/dP 7 meV per GPa, though a soft crystal's error per GPa can be many times that."}, "notes": ["The remaining notes are on the crystal's structure and ground state.", "The gap in r²SCAN+rVV10 is typically 20 to 30% too narrow, by our tests."], "caution": "Some of these results are doubtful; see the notes after them.", "values": {"gap_slope_with_pressure_meV_per_GPa": 13.6, "gap_slope_with_log_volume_eV": -0.26, "least_direct_gap_slope_with_log_volume_eV": -0.26, "hydrostatic_bulk_modulus_GPa": 19.1}, "structure": {"cell": {"a": 7.977, "b": 7.083, "c": 14.429, "beta": 115.18}, "sites": [["K", "4e", 0.0006, 0.0531, 0.3039], ["C", "4e", 0.1815, 0.6193, 0.511], ["C", "4e", 0.2644, 0.6162, 0.6254], ["C", "4e", 0.2968, 0.7024, 0.4632], ["C", "4e", 0.4329, 0.1789, 0.8726], ["O", "4e", 0.1714, 0.5969, 0.6734], ["O", "4e", 0.2327, 0.7477, 0.3729], ["O", "4e", 0.2647, 0.1917, 0.8248], ["N", "4e", 0.4547, 0.6286, 0.6738], ["N", "4e", 0.4825, 0.7159, 0.5241], ["H", "4e", 0.0471, 0.6901, 0.4806], ["H", "4e", 0.1563, 0.0288, 0.9855], ["H", "4e", 0.4342, 0.2717, 0.0079], ["H", "4e", 0.4796, 0.1177, 0.7476], ["Br", "4e", 0.2532, 0.0999, 0.5747]], "relaxed_in": "r²SCAN+rVV10", "starting_structure": "a measured one from the Crystallography Open Database"}, "ground_state": {"method": "r²SCAN+rVV10", "program": "dft", "energy_above_hull_meV_per_atom": 87, "band_gap_eV": 3.63, "magnetic_order": "none"}, "notes_on_the_results": {"notes": ["With 2% less and more volume (steps of 0.02 in ln V), and the shape and atoms relaxed, the pressure changes by +0.41 and −0.36 GPa, which is a bulk modulus of 19.1 GPa. Each 1% of volume changes a by 0.22%, b by 0.56% and c by 0.35%, and the angles too.", "The r²SCAN+rVV10 gap changes by +6 meV when squeezed and by −5 meV when stretched, so dE/d ln V is −0.26 eV and dE/dP is 13.6 meV per GPa.", "The gap stays direct, so the least direct gap has nearly the same slope.", "A slope of under 1 eV in the volume is within the method's error, so even its sign is unsure."]}, "run_times": {"this_property": ["r²SCAN+rVV10 relaxation in a fixed cell, 9 runs (60 atoms, 60 k-points): from 28 s (3 steps) to 63 s (8 steps) on 16 vCPUs, summing to 7.5 min.", "r²SCAN+rVV10 single point with band energies, 3 runs (60 atoms, 18 k-points, bands at 24 k-points): 15 to 21 s each on 16 vCPUs, summing to 55 s.", "Together these used 2.2 vCPU-hours."]}}